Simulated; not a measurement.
{"series": "H, at the dangling bond that H182 leaves in a stack of Si₃N₄ on the polar faces of Al₀.₂₅Ga₀.₇₅N, and in stacks of the same bonding, by the channel's share of Al", "what_changes": "the channel's share of Al", "about": "These values are gathered from the members' own records, and the series may have further members that aren't given here. A pair of members is compared in the methods that have both. The methods disagree on it if two put it in opposite orders, each by more than any stated margin, and it's otherwise too close to tell if one is within that margin. Signs are counted likewise. A percentage is null where the mean size is within the margin. Agreement between methods doesn't show that they're right.", "quantities": [{"quantity": "the binding energy against the free atoms or radicals, in eV, with the Fermi level at mid-gap in the material that each member names", "methods_and_checks": [{"for": ["0%: a dangling bond on N, backed by two Si, with GaN"], "about": "Plane-wave PAW DFT, with waves that fade out about a cutoff of 510 eV and end at 561, the one k-point (¼, ¼, ¼) and 0.01 eV of Gaussian smearing. The meta-GGA r²SCAN and the screened hybrid HSE06 each relaxed all the atoms, at a fixed lattice. The learned potential PET-MAD proposed the forms. Each defect is in its lowest held charge, and a group such as OH is whole unless a note says otherwise. A layer's band edges are calculated apart, in the same functional on a k-mesh, and lined up by the potential at its inner atoms. They are the bulk material's, and lack a thin layer's confinement, though a monolayer's are those of the lone sheet. A crystal's have r²SCAN's shift from spin–orbit coupling, which nothing else has, and a glass's lie in the tails of its bands. Against 10 measured activation energies of H₂'s reaction with dangling bonds and of the H's loss, with zero-point terms, HSE06 was 0.35 eV off on average (16% of their size). That missed our marks, but beat predicting no change between like cases. The others' mean misses were: HISS 0.36 eV (17%), r²SCAN 0.39 eV (18%). At the Si and Ge of a channel, its barriers counted from H₂ in the gas were on average 0.33 eV too low (21%), and its energies to free an H atom 0.48 eV too high (18%). Some of the measured barriers count from H₂ dissolved in the oxide, which could move that first error by 0.1 eV (6%) either way. Those are all in Si, SiGe, SiC or SiO₂, and no other material's, passivant's or step's energy was checked. r²SCAN's anharmonic X–H stretches were on average 2.6% from 12 measured ones, some of them on free surfaces. That failed our check, as it did no better between like cases than predicting no change. Against 10 measured levels of dangling bonds at Si and SiC under SiO₂, HSE06 was 0.58 eV off on average (28% of the gap). That failed our check, as it did no better between like cases than predicting no change. On Si its +1/0 levels were on average 0.31 eV too low (28%), and its 0/−1 levels 0.13 eV too high (12%). On SiC those of a C adatom over a second-layer C, which may not be the measured centre, were 2.01 eV too high (62%). On the hollow site, which was tried afterwards, its +1/0 level was 0.43 eV too low (13%), and its 0/−1 level 0.92 eV too high (28%). Against 46 measured levels of main-group defects in bulk crystals, placed in the middle of such stacks' channels, HSE06 gave a value for 43, and was 0.13 eV off on average (7% of the gap). That missed our marks, but beat predicting no change between like cases. Against 24 measured levels of transition metals placed likewise, HSE06 was 0.18 eV off on average (13% of the gap). That passed our check. Against 9 measured levels in insulators, which are less surely assigned, HSE06 gave a value for 7, and was 0.54 eV off on average (8% of the insulator's calculated gap), mostly too low. That missed our marks, but beat predicting no change between like cases. Against 36 measured valence offsets at insulators, HSE06 was 0.73 eV off on average (36% of their size), mostly too low. That missed our marks, but beat predicting no change between like cases. HSE06's isotropic hyperfine couplings were a median of 22% from 9 measured ones. That missed our marks, but beat predicting no change between like cases. For Si₃N₄ on the polar faces of GaN, the HSE06 barrier for holes from amorphous Si₃N₄ into GaN, at its (0001) face, is 0.10 eV (23%) over the median of 4 laboratories' measurements, which span 1.6 eV. For Si₃N₄ on the polar faces of GaN, the HSE06 barrier for holes from GaN into amorphous Si₃N₄, at its (000-1) face, is 0.51 eV (11% of the latter layer's calculated gap) under the median of 2 laboratories' measurements. At the nitride's K centre (a dangling bond on Si with three N behind it), HSE06 had the neutral's spin on that Si, as measured, at 6 of 6 sites, and the measured negative U at 2 of 6 sites (with no value at 1). The mean of its two levels was 1.22 eV too low (27% of the gap). This is no independent check. "}, {"for": ["25%: a dangling bond on N, backed by two Si, with Al₀.₂₅Ga₀.₇₅N"], "about": "Plane-wave PAW DFT, with waves that fade out about a cutoff of 510 eV and end at 561, the one k-point (¼, ¼, ¼) and 0.01 eV of Gaussian smearing. The meta-GGA r²SCAN and the screened hybrid HSE06 each relaxed all the atoms, at a fixed lattice. The learned potential PET-MAD proposed the forms. Each defect is in its lowest held charge, and a group such as OH is whole unless a note says otherwise. A layer's band edges are calculated apart, in the same functional on a k-mesh, and lined up by the potential at its inner atoms. They are the bulk material's, and lack a thin layer's confinement, though a monolayer's are those of the lone sheet. A crystal's have r²SCAN's shift from spin–orbit coupling, which nothing else has, and a glass's lie in the tails of its bands. Against 10 measured activation energies of H₂'s reaction with dangling bonds and of the H's loss, with zero-point terms, HSE06 was 0.35 eV off on average (16% of their size). That missed our marks, but beat predicting no change between like cases. The others' mean misses were: HISS 0.36 eV (17%), r²SCAN 0.39 eV (18%). At the Si and Ge of a channel, its barriers counted from H₂ in the gas were on average 0.33 eV too low (21%), and its energies to free an H atom 0.48 eV too high (18%). Some of the measured barriers count from H₂ dissolved in the oxide, which could move that first error by 0.1 eV (6%) either way. Those are all in Si, SiGe, SiC or SiO₂, and no other material's, passivant's or step's energy was checked. r²SCAN's anharmonic X–H stretches were on average 2.6% from 12 measured ones, some of them on free surfaces. That failed our check, as it did no better between like cases than predicting no change. Against 10 measured levels of dangling bonds at Si and SiC under SiO₂, HSE06 was 0.58 eV off on average (28% of the gap). That failed our check, as it did no better between like cases than predicting no change. On Si its +1/0 levels were on average 0.31 eV too low (28%), and its 0/−1 levels 0.13 eV too high (12%). On SiC those of a C adatom over a second-layer C, which may not be the measured centre, were 2.01 eV too high (62%). On the hollow site, which was tried afterwards, its +1/0 level was 0.43 eV too low (13%), and its 0/−1 level 0.92 eV too high (28%). Against 46 measured levels of main-group defects in bulk crystals, placed in the middle of such stacks' channels, HSE06 gave a value for 43, and was 0.13 eV off on average (7% of the gap). That missed our marks, but beat predicting no change between like cases. Against 24 measured levels of transition metals placed likewise, HSE06 was 0.18 eV off on average (13% of the gap). That passed our check. Against 9 measured levels in insulators, which are less surely assigned, HSE06 gave a value for 7, and was 0.54 eV off on average (8% of the insulator's calculated gap), mostly too low. That missed our marks, but beat predicting no change between like cases. Against 36 measured valence offsets at insulators, HSE06 was 0.73 eV off on average (36% of their size), mostly too low. That missed our marks, but beat predicting no change between like cases. HSE06's isotropic hyperfine couplings were a median of 22% from 9 measured ones. That missed our marks, but beat predicting no change between like cases. For Si₃N₄ on the polar faces of Al₀.₂₅Ga₀.₇₅N, the HSE06 barrier for holes from Al₀.₂₅Ga₀.₇₅N into amorphous Si₃N₄, at its (0001) face, is 0.83 eV (19% of the latter layer's calculated gap) under one laboratory's measurement. For Si₃N₄ on the polar faces of Al₀.₂₅Ga₀.₇₅N, the HSE06 barrier for electrons from Al₀.₂₅Ga₀.₇₅N into amorphous Si₃N₄, at its (0001) face, is 0.70 eV (94%) over one laboratory's measurement. At the nitride's K centre (a dangling bond on Si with three N behind it), HSE06 had the neutral's spin on that Si, as measured, at 6 of 6 sites, and the measured negative U at 2 of 6 sites (with no value at 1). The mean of its two levels was 1.22 eV too low (27% of the gap). This is no independent check. "}], "members": [{"member": "0%: a dangling bond on N, backed by two Si, with GaN", "note": "At the valence edge the capped site is only metastable, as HSE06 puts it 2.57 eV over the bare defect and a separate proton. The energies given are the capped site's, and no form with the H as a proton beside the bare defect is counted.", "HSE06": 4.76, "HISS": 4.9, "r²SCAN": 4.64}, {"member": "25%: a dangling bond on N, backed by two Si, with Al₀.₂₅Ga₀.₇₅N", "note": "At the valence edge the capped site is only metastable, as HSE06 puts it 1.37 eV over the bare defect and a separate proton. The energies given are the capped site's, and no form with the H as a proton beside the bare defect is counted. With the passivant: r²SCAN has charge +1 lowest in part or all of the gap, and no HSE06 run of it stayed at the defect. So the other functionals' lowest held charges may not be the stable ones.", "HSE06": 4.76, "HISS": 4.89, "r²SCAN": 4.64}], "agreement": {"margin": 0.05, "all methods": {"on_each_member's_sign": {"agree": 2, "disagree": 0}, "on_each_pair's_order": {"agree": 0, "disagree": 0, "too_close_to_tell": 1}}, "HISS against HSE06": {"on_each_member's_sign": {"agree": 2, "disagree": 0}, "on_each_pair's_order": {"agree": 0, "disagree": 0, "too_close_to_tell": 1}, "mean_difference": 0.135, "mean_absolute_difference_as_percent_of_the_mean_size": 2.8, "mean_absolute_difference_in_changes_between_members_as_percent_of_their_mean_size": null}, "r²SCAN against HSE06": {"on_each_member's_sign": {"agree": 2, "disagree": 0}, "on_each_pair's_order": {"agree": 0, "disagree": 0, "too_close_to_tell": 1}, "mean_difference": -0.12, "mean_absolute_difference_as_percent_of_the_mean_size": 2.5, "mean_absolute_difference_in_changes_between_members_as_percent_of_their_mean_size": null}}}, {"quantity": "the energy that passivation takes up, in eV, with atoms exchanged with their elements and the Fermi level at mid-gap in the material that each member names", "methods_and_checks": [{"for": ["0%: a dangling bond on N, backed by two Si, with GaN"], "about": "Plane-wave PAW DFT, with waves that fade out about a cutoff of 510 eV and end at 561, the one k-point (¼, ¼, ¼) and 0.01 eV of Gaussian smearing. The meta-GGA r²SCAN and the screened hybrid HSE06 each relaxed all the atoms, at a fixed lattice. The learned potential PET-MAD proposed the forms. Each defect is in its lowest held charge, and a group such as OH is whole unless a note says otherwise. A layer's band edges are calculated apart, in the same functional on a k-mesh, and lined up by the potential at its inner atoms. They are the bulk material's, and lack a thin layer's confinement, though a monolayer's are those of the lone sheet. A crystal's have r²SCAN's shift from spin–orbit coupling, which nothing else has, and a glass's lie in the tails of its bands. Against 10 measured activation energies of H₂'s reaction with dangling bonds and of the H's loss, with zero-point terms, HSE06 was 0.35 eV off on average (16% of their size). That missed our marks, but beat predicting no change between like cases. The others' mean misses were: HISS 0.36 eV (17%), r²SCAN 0.39 eV (18%). At the Si and Ge of a channel, its barriers counted from H₂ in the gas were on average 0.33 eV too low (21%), and its energies to free an H atom 0.48 eV too high (18%). Some of the measured barriers count from H₂ dissolved in the oxide, which could move that first error by 0.1 eV (6%) either way. Those are all in Si, SiGe, SiC or SiO₂, and no other material's, passivant's or step's energy was checked. r²SCAN's anharmonic X–H stretches were on average 2.6% from 12 measured ones, some of them on free surfaces. That failed our check, as it did no better between like cases than predicting no change. Against 10 measured levels of dangling bonds at Si and SiC under SiO₂, HSE06 was 0.58 eV off on average (28% of the gap). That failed our check, as it did no better between like cases than predicting no change. On Si its +1/0 levels were on average 0.31 eV too low (28%), and its 0/−1 levels 0.13 eV too high (12%). On SiC those of a C adatom over a second-layer C, which may not be the measured centre, were 2.01 eV too high (62%). On the hollow site, which was tried afterwards, its +1/0 level was 0.43 eV too low (13%), and its 0/−1 level 0.92 eV too high (28%). Against 46 measured levels of main-group defects in bulk crystals, placed in the middle of such stacks' channels, HSE06 gave a value for 43, and was 0.13 eV off on average (7% of the gap). That missed our marks, but beat predicting no change between like cases. Against 24 measured levels of transition metals placed likewise, HSE06 was 0.18 eV off on average (13% of the gap). That passed our check. Against 9 measured levels in insulators, which are less surely assigned, HSE06 gave a value for 7, and was 0.54 eV off on average (8% of the insulator's calculated gap), mostly too low. That missed our marks, but beat predicting no change between like cases. Against 36 measured valence offsets at insulators, HSE06 was 0.73 eV off on average (36% of their size), mostly too low. That missed our marks, but beat predicting no change between like cases. HSE06's isotropic hyperfine couplings were a median of 22% from 9 measured ones. That missed our marks, but beat predicting no change between like cases. For Si₃N₄ on the polar faces of GaN, the HSE06 barrier for holes from amorphous Si₃N₄ into GaN, at its (0001) face, is 0.10 eV (23%) over the median of 4 laboratories' measurements, which span 1.6 eV. For Si₃N₄ on the polar faces of GaN, the HSE06 barrier for holes from GaN into amorphous Si₃N₄, at its (000-1) face, is 0.51 eV (11% of the latter layer's calculated gap) under the median of 2 laboratories' measurements. At the nitride's K centre (a dangling bond on Si with three N behind it), HSE06 had the neutral's spin on that Si, as measured, at 6 of 6 sites, and the measured negative U at 2 of 6 sites (with no value at 1). The mean of its two levels was 1.22 eV too low (27% of the gap). This is no independent check. "}, {"for": ["25%: a dangling bond on N, backed by two Si, with Al₀.₂₅Ga₀.₇₅N"], "about": "Plane-wave PAW DFT, with waves that fade out about a cutoff of 510 eV and end at 561, the one k-point (¼, ¼, ¼) and 0.01 eV of Gaussian smearing. The meta-GGA r²SCAN and the screened hybrid HSE06 each relaxed all the atoms, at a fixed lattice. The learned potential PET-MAD proposed the forms. Each defect is in its lowest held charge, and a group such as OH is whole unless a note says otherwise. A layer's band edges are calculated apart, in the same functional on a k-mesh, and lined up by the potential at its inner atoms. They are the bulk material's, and lack a thin layer's confinement, though a monolayer's are those of the lone sheet. A crystal's have r²SCAN's shift from spin–orbit coupling, which nothing else has, and a glass's lie in the tails of its bands. Against 10 measured activation energies of H₂'s reaction with dangling bonds and of the H's loss, with zero-point terms, HSE06 was 0.35 eV off on average (16% of their size). That missed our marks, but beat predicting no change between like cases. The others' mean misses were: HISS 0.36 eV (17%), r²SCAN 0.39 eV (18%). At the Si and Ge of a channel, its barriers counted from H₂ in the gas were on average 0.33 eV too low (21%), and its energies to free an H atom 0.48 eV too high (18%). Some of the measured barriers count from H₂ dissolved in the oxide, which could move that first error by 0.1 eV (6%) either way. Those are all in Si, SiGe, SiC or SiO₂, and no other material's, passivant's or step's energy was checked. r²SCAN's anharmonic X–H stretches were on average 2.6% from 12 measured ones, some of them on free surfaces. That failed our check, as it did no better between like cases than predicting no change. Against 10 measured levels of dangling bonds at Si and SiC under SiO₂, HSE06 was 0.58 eV off on average (28% of the gap). That failed our check, as it did no better between like cases than predicting no change. On Si its +1/0 levels were on average 0.31 eV too low (28%), and its 0/−1 levels 0.13 eV too high (12%). On SiC those of a C adatom over a second-layer C, which may not be the measured centre, were 2.01 eV too high (62%). On the hollow site, which was tried afterwards, its +1/0 level was 0.43 eV too low (13%), and its 0/−1 level 0.92 eV too high (28%). Against 46 measured levels of main-group defects in bulk crystals, placed in the middle of such stacks' channels, HSE06 gave a value for 43, and was 0.13 eV off on average (7% of the gap). That missed our marks, but beat predicting no change between like cases. Against 24 measured levels of transition metals placed likewise, HSE06 was 0.18 eV off on average (13% of the gap). That passed our check. Against 9 measured levels in insulators, which are less surely assigned, HSE06 gave a value for 7, and was 0.54 eV off on average (8% of the insulator's calculated gap), mostly too low. That missed our marks, but beat predicting no change between like cases. Against 36 measured valence offsets at insulators, HSE06 was 0.73 eV off on average (36% of their size), mostly too low. That missed our marks, but beat predicting no change between like cases. HSE06's isotropic hyperfine couplings were a median of 22% from 9 measured ones. That missed our marks, but beat predicting no change between like cases. For Si₃N₄ on the polar faces of Al₀.₂₅Ga₀.₇₅N, the HSE06 barrier for holes from Al₀.₂₅Ga₀.₇₅N into amorphous Si₃N₄, at its (0001) face, is 0.83 eV (19% of the latter layer's calculated gap) under one laboratory's measurement. For Si₃N₄ on the polar faces of Al₀.₂₅Ga₀.₇₅N, the HSE06 barrier for electrons from Al₀.₂₅Ga₀.₇₅N into amorphous Si₃N₄, at its (0001) face, is 0.70 eV (94%) over one laboratory's measurement. At the nitride's K centre (a dangling bond on Si with three N behind it), HSE06 had the neutral's spin on that Si, as measured, at 6 of 6 sites, and the measured negative U at 2 of 6 sites (with no value at 1). The mean of its two levels was 1.22 eV too low (27% of the gap). This is no independent check. "}], "members": [{"member": "0%: a dangling bond on N, backed by two Si, with GaN", "note": "At the valence edge the capped site is only metastable, as HSE06 puts it 2.57 eV over the bare defect and a separate proton. The energies given are the capped site's, and no form with the H as a proton beside the bare defect is counted.", "HSE06": -2.5, "HISS": -2.64, "r²SCAN": -2.3}, {"member": "25%: a dangling bond on N, backed by two Si, with Al₀.₂₅Ga₀.₇₅N", "note": "At the valence edge the capped site is only metastable, as HSE06 puts it 1.37 eV over the bare defect and a separate proton. The energies given are the capped site's, and no form with the H as a proton beside the bare defect is counted. With the passivant: r²SCAN has charge +1 lowest in part or all of the gap, and no HSE06 run of it stayed at the defect. So the other functionals' lowest held charges may not be the stable ones.", "HSE06": -2.5, "HISS": -2.63, "r²SCAN": -2.3}], "agreement": {"margin": 0.05, "all methods": {"on_each_member's_sign": {"agree": 2, "disagree": 0}, "on_each_pair's_order": {"agree": 0, "disagree": 0, "too_close_to_tell": 1}}, "HISS against HSE06": {"on_each_member's_sign": {"agree": 2, "disagree": 0}, "on_each_pair's_order": {"agree": 0, "disagree": 0, "too_close_to_tell": 1}, "mean_difference": -0.135, "mean_absolute_difference_as_percent_of_the_mean_size": 5.4, "mean_absolute_difference_in_changes_between_members_as_percent_of_their_mean_size": null}, "r²SCAN against HSE06": {"on_each_member's_sign": {"agree": 2, "disagree": 0}, "on_each_pair's_order": {"agree": 0, "disagree": 0, "too_close_to_tell": 1}, "mean_difference": 0.2, "mean_absolute_difference_as_percent_of_the_mean_size": 8.0, "mean_absolute_difference_in_changes_between_members_as_percent_of_their_mean_size": null}}}]}